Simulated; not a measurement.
{"formula": "Ba2Ga7Al", "space_group": "P-4m2", "property": "optical response and colour of a metal", "method": {"name": "r²SCAN", "program": "dft", "known_error": "In our tests on 21 metals, its reflectance near 633 nm missed the measured one by 4 percentage points in the median, but by 19 to 28 in copper, TiN and AuAl₂, and in an earlier test by 38 in VN."}, "notes": ["The spectrum is that of independent particles, without local fields or spin–orbit coupling. The free electrons' damping isn't calculated, but taken as 0.1 eV. The transitions between bands are smeared by 0.1 eV, and their lifetimes, which would smooth peaks and dips, are left out.", "A reflectance is a flat surface's at normal incidence, and the colour is that of its mirror reflection in daylight. They and ε are means over polarisations. The film is free-standing and has that mean ε, and the sunlight is AM1.5G. The sphere is far smaller than the wavelength, and a value for a range is a mean over photon energy. The dip is the lowest clear local minimum from 390 to 750 nm, and its place is only rough.", "The lowest plasmon is taken as the first energy at which ε₁ rises through zero with an ε₂ under 2, or under 5 if that zero is sharp. The strongest peak of energy loss can lie far higher. Over 8 eV ε₁ often grazes zero, so the plasmon can be many eV wide, and another zero could have counted. Its energy hasn't been tested against measurement."], "structure": {"cell": {"a": 4.537, "c": 10.867}, "sites": [["Ba", "2g", 0, 0.5, 0.2476], ["Ga", "1a", 0, 0, 0], ["Ga", "1b", 0.5, 0.5, 0], ["Ga", "1c", 0.5, 0.5, 0.5], ["Ga", "2g", 0, 0.5, 0.6307], ["Ga", "2g", 0, 0.5, 0.8712], ["Al", "1d", 0, 0, 0.5]], "relaxed_in": "r²SCAN", "starting_structure": "a calculated one from the Alexandria database"}, "values": {"unscreened_plasma_energy_of_free_electrons_eV": 3.85, "least_unscreened_plasma_energy_over_polarisations_eV": 2.42, "polarisation_of_plasmon_and_onset": "across c", "lowest_plasmon_eV": 12.12, "interband_onset_eV": null, "reflectance_percent": {"450 nm": 64, "550 nm": 58, "633 nm": 58, "650 nm": 57}, "permittivity_at_633_nm": {"ε1": 4.1, "ε2": 30}, "dip_in_reflectance": {"wavelength_nm": 740, "reflectance_percent": 54}, "interband_ε2": {"0.5 eV": 40, "0.75 eV": 34, "1 eV": 22, "1.25 eV": 24, "1.5 eV": 26, "2 eV": 29, "3 eV": 18, "5 eV": 5.7}, "colour_CIELAB": {"L*": 81, "a*": 1, "b*": -5, "C*": 5}, "sunlight_absorbed_by_an_opaque_piece_percent": 39, "daylight_through_a_10_nm_film_percent": 15, "width_of_hyperbolic_range_eV": 0.0, "absorption_of_a_small_sphere_in_water_um2_per_um3": {"400 to 700 nm": 10, "700 to 1350 nm": 4.8}, "mean_interband_ε2_from_800_to_2500_nm": 28}, "ground_state": {"method": "r²SCAN", "program": "dft", "energy_above_hull_meV_per_atom": 4, "magnetic_order": "none"}, "notes_on_the_results": {"notes": ["The free electrons' plasma energy is 3.85 eV (4.4 across c and 2.4 along c). The plasmon is given for light polarised across c, where the crystal conducts best. That polarisation's ε₁ first rises through zero at 1.50 eV, but with an ε₂ of 22 that is too damped to count as a plasmon. The lowest zero that is sharp, or has little loss, is the plasmon at 12.12 eV.", "Up to 8 eV, the mean ε₂ of the transitions between bands has a local peak of 29 at 2.0 eV. For light polarised across c, the ε₂ of the transitions between bands is already over 1 at 0.3 eV, the lowest energy that is looked at, so no onset is given. A clear window, in which it stays under 1 just above the plasmon, is looked for only where the plasmon lies under 5 eV.", "The absorption of a small sphere of it in water has no strong, clear peak between 0.5 and 5 eV, but rises to 80 μm² per μm³ by 5 eV. The sphere's plasmon needs ε₁ near −3.5 and a small ε₂.", "From 0.55 eV to 1.50 eV, ε₁ is negative for one polarisation and positive for another. But to count as hyperbolic it has to be larger in size than ε₂ in both, and no such range is 0.05 eV wide. Within that stretch it comes nearest at 0.84 eV, where ε is −34 + 38i across c and 15 + 16i along c."]}, "run_times": {"this_property": ["r²SCAN single point with independent-particle optics (10 atoms, 256 k-points, 128-point k-mesh for the optics, 132 bands, k·p interpolation between the k-points): 2.0 min on 4 vCPUs (AMD EPYC)."]}}